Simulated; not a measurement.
{"formula": "TlFe3F9", "space_group": "Amm2", "property": "magnetic ground state among collinear orders", "method": {"name": "r²SCAN+U (U = 2.5 eV on Fe)", "program": "dft", "known_error": "On oxides and halides with a U in our tests, it told rightly whether a magnet has a net moment or is an antiferromagnet in 158 of 184, missed measured ordered moments by 0.3 μB on average, and gave an order to 10 of 11 that really have none. Its competing phases and elements may have used any of our builds. Put on one zero, their energies agreed within 0.13 meV per atom in nine of ten, but about one magnetic run in fifty ended in another state."}, "notes": ["The moments are spins alone, and a site's is that within a sphere whose radius is about 0.4 of its atom's shortest bond.", "A label such as Fe2 counts that element's sites, in the structure's order.", "The values with spin–orbit coupling rest on a further run, with no atom moved and the spins started along c. All the others leave it out.", "In our tests on five chlorides and bromides, the gap in r²SCAN with a U was up to 1.5 eV too narrow. We have tested no fluoride, whose gap may be several eV too narrow.", "With a U, an order of the d orbitals can distort a crystal far more than it really does."], "caution": "Some of these results are doubtful; see the notes after them.", "structure": {"cell": {"a": 3.898, "b": 13.078, "c": 7.62}, "sites": [["Tl", "2a", 0, 0, 0], ["Fe", "2b", 0.5, 0, 0.4098], ["Fe", "4e", 0.5, 0.2476, 0.6528], ["F", "2a", 0, 0, 0.3744], ["F", "4d", 0, 0.2462, 0.1515], ["F", "4e", 0.5, 0.1054, 0.1884], ["F", "4e", 0.5, 0.1061, 0.6109], ["F", "4e", 0.5, 0.2209, 0.9026]], "relaxed_in": "r²SCAN+U (U = 2.5 eV on Fe)", "starting_structure": "a calculated one from the Alexandria database"}, "values": {"magnetic_order": "antiferromagnetic", "kind_of_order_is_decided_in_this_method": true, "net_moment_μB_per_formula_unit": 0.0, "site_moments_μB": {"Fe2": [4.02, -4.02], "Fe1": [3.42, -3.42], "F3": [0.1, -0.1], "F4": [0.09, -0.09]}, "with_spin_orbit": {"sizes_of_spin_moments_μB": {"Fe": {"from": 3.41, "to": 4.02}}}, "without_it_on_the_same_k_points": {"sizes_of_spin_moments_μB": {"Fe": {"from": 3.42, "to": 4.02}}}, "list_of_orders": [{"order": "the ground state's order (spins opposed in all of the Fe1–Fe2 pairs at 3.75 Å, all of the Fe2–Fe2 pairs at 3.81 Å and all at 3.91 Å)", "energy_meV_per_magnetic_atom": -78}, {"order": "spins opposed in none of the Fe1–Fe2 pairs at 3.75 Å, all of the Fe2–Fe2 pairs at 3.81 Å and all at 3.91 Å", "energy_meV_per_magnetic_atom": -76}, {"order": "spins opposed in all of the Fe1–Fe2 pairs at 3.75 Å, none of the Fe2–Fe2 pairs at 3.81 Å and all at 3.91 Å", "energy_meV_per_magnetic_atom": -59}, {"order": "parallel spins", "energy_meV_per_magnetic_atom": 0}]}, "ground_state": {"method": "r²SCAN+U", "program": "dft", "energy_above_hull_meV_per_atom": 6}, "notes_on_the_results": {"notes": ["By their coarse meshes of k-points, the list's energies can be several meV off.", "The crystal's relaxation began in space group P6/mmm with 13 atoms in the primitive cell, and didn't keep that symmetry.", "Spins are opposed in all of the Fe1–Fe2 pairs at 3.73 Å and in all of the Fe2–Fe2 pairs at 3.81 Å. The spins form (102) layers 1.4 Å apart, two up and two down. In the usual hexagonal axes of the undistorted crystal, they are (111) layers. The pairs that F bridges at over 140° are Fe–F–Fe at 3.73 to 3.90 Å (142 to 175°), all opposed.", "This is the lowest state found from ten collinear starts. The list's distances and energies, per Fe, are from rougher runs with fewer k-points, on the structure relaxed from parallel spins. With the two compared states relaxed and with the full k-points, this state lies 83 meV per Fe below parallel spins. The list leaves out further states, from −44 up. In the list, the state at 0 is a metal.", "The electrons with a U may settle in several states, and this is the lowest that a search found in this cell. The orbitals with a U have less symmetry than the starting structure, and the atoms were free to follow. A run that starts from free atoms' orbitals, with high parallel spins, ends instead in a metal. That lies 5 meV per atom above the lowest state that a search of the orbitals finds, with both on a starting guess that a learned potential had relaxed and DFT hadn't."]}}